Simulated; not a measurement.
{"formula": "ScCoRhIn", "space_group": "F-43m", "property": "magnetic ordering temperature, exchange couplings and magnons", "method": {"name": "r²SCAN linear response, with a classical Monte Carlo", "program": "The DFT code and UppASD 6.0.2"}, "notes": ["The spins are turned slightly, with all the electrons free to relax, and the energy is mapped on E = −Σ J e·e over pairs of unit vectors, so a positive J favours parallel spins.", "The Curie–Weiss temperature is much rougher than an ordering temperature, and can have the wrong sign where couplings compete.", "A coupling's neighbours are the number of such pairs that an atom of its first site has, on average.", "The remaining notes are on the crystal's structure and ground state.", "r²SCAN puts the magnetic metals Cr, Fe and Co too low in energy beside many of their compounds, so one that has been made can seem unstable, most of all where that element is among its competing phases.", "r²SCAN can give a metal moments that are too large, or that the real one lacks, and can choose the wrong order."], "caution": "Some of these results are doubtful; see the notes after them.", "structure": {"cell": {"a": 6.341}, "sites": [["Sc", "4a", 0, 0, 0], ["Co", "4c", 0.25, 0.25, 0.25], ["Rh", "4d", 0.75, 0.75, 0.75], ["In", "4b", 0.5, 0.5, 0.5]], "relaxed_in": "r²SCAN", "starting_structure": "a calculated one from the Open Quantum Materials Database"}, "values": {"neel_temperature_K": 85, "mean_field_temperature_K": 141, "curie_weiss_temperature_K": -269, "model_keeps_the_order": true, "magnon_bandwidth_meV": 152, "fastest_magnon_speed_km_per_s": 65, "mean_spins_by_hirshfeld_partitioning_μB": {"Co": 1.32}, "chief_couplings": [{"pair": "Co–Co", "distance_Å": 4.48, "neighbours": 12, "spins": "67% opposed", "J_meV": -6.22}, {"pair": "Co–Co", "distance_Å": 6.34, "neighbours": 2, "spins": "opposed", "J_meV": -7.77}, {"pair": "Co–Co", "distance_Å": 6.34, "neighbours": 4, "spins": "parallel", "J_meV": 5.46}, {"pair": "Co–Co", "distance_Å": 7.77, "neighbours": 16, "spins": "half opposed", "J_meV": 0.44}, {"pair": "Co–Co", "distance_Å": 7.77, "neighbours": 8, "spins": "parallel", "J_meV": 0.23}, {"pair": "Co–Co", "distance_Å": 8.97, "neighbours": 4, "spins": "parallel", "J_meV": -1.63}, {"pair": "Co–Co", "distance_Å": 8.97, "neighbours": 8, "spins": "opposed", "J_meV": -0.67}, {"pair": "Co–Co", "distance_Å": 10.03, "neighbours": 24, "spins": "67% opposed", "J_meV": {"from": -0.29, "to": 1.1}}, {"pair": "Co–Co", "distance_Å": 12.68, "neighbours": 4, "spins": "parallel", "J_meV": 0.88}, {"pair": "Co–Co", "distance_Å": 12.68, "neighbours": 2, "spins": "parallel", "J_meV": -0.49}]}, "ground_state": {"method": "r²SCAN", "program": "dft", "energy_above_hull_meV_per_atom": 69, "magnetic_order": "antiferromagnetic"}, "notes_on_the_results": {"notes": ["In this calculation it is a metal. The spins of Co are given the atoms' own moments, by Hirshfeld's partitioning, since the DFT code's figure for the moment that turns with each is much smaller, or of the other sign. The magnons depend on that choice, and are rough.", "All of one atom's couplings add up to: Co +69.5 meV. In such a sum each counts as positive where it favours this order. The model fades them out between 12 and 24 Å, and each sum is of the faded ones, though the chief couplings are given whole. Pairs that the crystal's symmetry relates have different couplings in this order, which no Heisenberg model on a rigid lattice would give. One cause may be that the order strains the cell, so that the pairs' lengths differ from those listed by up to 0.09 Å. The couplings are therefore averaged for all but the magnons, and then add up to: Co +36.4 meV. In the model, parallel spins lie 53 meV per spin above this order, with the structure held.", "In the model this order is stable against every small turn, so no spiral, canting or other order lies lower.", "Couplings that oppose this order cancel 51% of those that favour it. The Monte Carlo's figure is sensitive to errors in that share.", "The magnons are from linear spin-wave theory without anisotropy. The higher magnons would be broadened by the electrons' spin flips.", "The response is on a k-mesh of 432 points, with a smearing of 0.1 eV.", "A metal's distant couplings converge slowly. In our test on 142 metals of up to 16 atoms, by the force theorem, a k-mesh 1.5 times as fine, with the couplings faded out by 36 Å, changed the mean-field temperature by a median 1%. It changed those stiffnesses and magnon speeds that we would give as values by a median 3%, and one in ten by over 14%, and it reversed the order's stability against small turns in 9 of the metals.", "The remaining notes are on the crystal's structure and ground state.", "In its magnetic order, a distortion strains the crystal by up to 1.0%, which is averaged out in the structure that is given."]}, "run_times": {"this_property": ["r²SCAN single point (16 atoms, 75 k-points, spin-polarised, light settings): 11 s on 4 vCPUs (AMD EPYC).", "r²SCAN single point with exchange couplings (16 atoms, 432 k-points, spin-polarised): 22 min on 16 vCPUs (Intel Xeon).", "UppASD, classical Heisenberg Monte Carlo temperature scan with the model's ground state and spin waves (4 spins and 1,884 couplings per cell, supercells of some thousands of spins): 5.5 min on 2 vCPUs (AMD EPYC).", "Together these used 6.1 vCPU-hours."]}}